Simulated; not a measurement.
{"property": "energy of a planar fault in a random alloy", "host": "Cu", "host_structure": "fcc", "alloy": "none", "fault": "intrinsic stacking fault on (1 1 1)", "series": ["The intrinsic stacking fault on (1 1 1) in fcc Cu(1−x)Al(x)", "The intrinsic stacking fault on (1 1 1) in fcc Cu(1−x)Zn(x)"], "definition": "The energy is the excess over the same cell before it slips, for each unit of area. This is a pure end of the alloys' series, in their cell and settings, which are less converged than those of a pure crystal's own record.", "method": "r²SCAN, with plane waves and PAW, in a leaning periodic cell of 72 atoms with no vacuum, and one fault in its 12 Å. Its volume and atoms were relaxed. After each slip the atoms and the cell's height relaxed again. The plane waves faded out smoothly about a cutoff of 450 eV, with Gaussian smearing of 0.2 eV, and energies are taken to zero width. It was relaxed on 3×3×2 k-points, and its energy is on 6×6×4. The DFT code's search for lower electronic states ran on each final structure, on the coarser mesh, and included magnetic ones. PBEsol and RPBE repeated it as single points on r²SCAN's structures, at 360 and 360 eV. The structures were scaled by 0.997 for PBEsol and 1.027 for RPBE, which brings the pure host to that functional's own volume. There is no spin–orbit coupling, and no vibration or temperature.", "known_errors": "The changes from the pure host missed their check against six measured alloys, of Cu, Ag, Ni and Ge. All fell, as measured, but five fell too far, and the median error was 91% (19 mJ/m²). In Cu that can take the energy below zero, where the measured ones stay positive. The one semiconductor was GeSi, whose measured change is within its own error. Real alloys needn't be random. Denser k-meshes moved three metallic alloys' energies by about 2 mJ/m² or less, which is up to a third of a small one. Six pure metals in this short cell were within 3 mJ/m² of their own records, which is 16% for Ag. Dilute cells from different seeds can be alike, and then understate the error. ", "fault_energy_mJ_per_m2": {"r2SCAN": 48.1, "PBEsol": 46.1, "RPBE": 36.2}, "agreement": "The methods agree on the sign. They span 11.9, or 27% of their mean size.", "at_the_fault_r2SCAN": {"on_the_coarser_mesh_mJ_per_m2": 99.3, "expansion_along_the_normal_ang": 0.02, "bonds_across_a_plane": {"Cu–Cu": {"count": 36.0, "mean_ang": 2.537}}}, "before_the_slip_r2SCAN": {"a_ang": 3.576, "a_over_the_host's": 1.0, "bonds_in_the_cell": {"Cu–Cu": {"count": 432.0, "mean_ang": 2.528}}, "mean_bader_charges_e": {"Cu": 0.0}, "cell_ang": [[7.585, -4.379, 0.0], [0.0, 8.759, 0.0], [0.0, 0.0, 12.387]], "atoms_ang": ["Cu 1.264 0.730 1.032", "Cu 2.528 2.920 1.032", "Cu 3.793 0.730 1.032", "Cu 5.057 2.920 1.032", "Cu 6.321 0.730 1.032", "Cu 0.000 7.299 1.032", "Cu 1.264 5.109 1.032", "Cu 2.528 -1.460 1.032", "Cu 3.793 5.109 1.032", "Cu 5.057 -1.460 1.032", "Cu 6.321 -3.649 1.032", "Cu 0.000 2.920 1.032", "Cu 2.528 1.460 3.097", "Cu 3.793 3.649 3.097", "Cu 5.057 1.460 3.097", "Cu 6.321 3.649 3.097", "Cu 0.000 5.839 3.097", "Cu 1.264 -0.730 3.097", "Cu 2.528 5.839 3.097", "Cu 3.793 -0.730 3.097", "Cu 5.057 -2.920 3.097", "Cu 6.321 -0.730 3.097", "Cu 0.000 1.460 3.097", "Cu 1.264 3.649 3.097", "Cu 0.000 0.000 5.161", "Cu 1.264 2.190 5.161", "Cu 2.528 0.000 5.161", "Cu 3.793 2.190 5.161", "Cu 5.057 0.000 5.161", "Cu 6.321 2.190 5.161", "Cu 0.000 4.379 5.161", "Cu 1.264 6.569 5.161", "Cu 2.528 4.379 5.161", "Cu 3.793 -2.190 5.161", "Cu 5.057 4.379 5.161", "Cu 6.321 -2.190 5.161", "Cu 1.264 0.730 7.225", "Cu 2.528 2.920 7.225", "Cu 3.793 0.730 7.225", "Cu 5.057 2.920 7.225", "Cu 6.321 0.730 7.225", "Cu 0.000 7.299 7.225", "Cu 1.264 5.109 7.225", "Cu 2.528 -1.460 7.225", "Cu 3.793 5.109 7.225", "Cu 5.057 -1.460 7.225", "Cu 6.321 -3.649 7.225", "Cu 0.000 2.920 7.225", "Cu 2.528 1.460 9.290", "Cu 3.793 3.649 9.290", "Cu 5.057 1.460 9.290", "Cu 6.321 3.649 9.290", "Cu 0.000 5.839 9.290", "Cu 1.264 -0.730 9.290", "Cu 2.528 5.839 9.290", "Cu 3.793 -0.730 9.290", "Cu 5.057 -2.920 9.290", "Cu 6.321 -0.730 9.290", "Cu 0.000 1.460 9.290", "Cu 1.264 3.649 9.290", "Cu 0.000 0.000 11.354", "Cu 1.264 2.190 11.354", "Cu 2.528 0.000 11.354", "Cu 3.793 2.190 11.354", "Cu 5.057 0.000 11.354", "Cu 6.321 2.190 11.354", "Cu 0.000 4.379 11.354", "Cu 1.264 6.569 11.354", "Cu 2.528 4.379 11.354", "Cu 3.793 -2.190 11.354", "Cu 5.057 4.379 11.354", "Cu 6.321 -2.190 11.354"]}, "run_times": ["r²SCAN relaxation of the perfect crystal, in the DFT code (1 atoms): 12 s on 8 vCPUs (AMD EPYC).", "r²SCAN relaxation and single point of the perfect alloy, in the DFT code (72 atoms): 296 s on 16 vCPUs (AMD EPYC).", "r²SCAN relaxation and single point of the alloy, slipped on one plane, in the DFT code (72 atoms): 255 s on 16 vCPUs (AMD EPYC).", "PBEsol search for the perfect crystal's volume, in the DFT code (1 atoms): 4 s on 8 vCPUs (AMD EPYC).", "PBEsol single points on r²SCAN's structures, in the DFT code, 2 runs (72 atoms): 99 to 105 s each on 16 vCPUs (AMD EPYC).", "RPBE search for the perfect crystal's volume, in the DFT code (1 atoms): 6 s on 8 vCPUs (AMD EPYC).", "RPBE single points on r²SCAN's structures, in the DFT code, 2 runs (72 atoms): 46 to 57 s each on 16 vCPUs (AMD EPYC)."]}